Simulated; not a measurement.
{"material": "Au(001) on W-ended W₂B(001) (CuAl₂ structure)", "family": "metal films on borides", "design": {"metal": "Au(001)", "substrate": "W2B(001):W"}, "interface": "Au(001) on W-ended W₂B(001) (CuAl₂ structure)", "metal_structure": "fcc", "model": "A clean film on a clean face, at 0 K. It is strained to a common cell with at least six of its atoms to a layer, and never to a smaller one or a multiple of that, even where the two lattices match, so it usually meets the face at many different sites. The work of adhesion is the work to part them, or twice the metal's surface energy if that is less. The contact angle follows from it by the Young–Dupré equation.", "method": "r²SCAN+rVV10 with PAW at 450 eV, in the DFT code. The learned potential PET-MAD searched for the face's reconstruction and the film's placing, and DFT relaxed the lowest that it found, with the ceramic's lower half held and the film's outer layers rigid. There is no dipole correction. Each material's crystal and surface energy, and an insulator's band edges, were calculated once beforehand, and aren't among this design's timed runs.", "check_against_measurements": {"summary": "The work of adhesion was compared with published wetting, mostly read at second hand (Samsonov 1973, Passerone 2006 and 2007, and others). Nearly all is of liquid drops, whose works were divided by 0.78, the median ratio of the liquids' measured tensions to the calculated surface energies. On 18 pairs, changes were 1.21 J/m² off, against 1.36 for predicting none. All 18 were calculated to wet fully, though 13 were measured at over 90°, perhaps on oxidised faces. Each value is then twice the metal's surface energy, whatever the substrate. With one disputed pair, Cu on TiB₂, the method is no better than predicting no change. The height is unchecked. Those pairs are all on TiB₂, ZrB₂ and HfB₂, so the other borides are unchecked, as are films of Sb, Bi and compounds.", "properties": {"work of adhesion": {"bar": "missed, with an error in a change of 1.21 J/m² where at most 0.45 was allowed, and 55% of signs right where 80% were needed", "least_change_taken_as_resolved": "1.3 J/m²"}}}, "warnings": ["This face's ending names its highest atoms, or an ionic crystal's highest cation, which needn't make up its whole outer plane.", "To fit the cell, the film is strained by over 7% in one direction, far more than a thick film would hold. The work to part is that strained film's, while the metal's surface energy, which sets the contact angle and caps the work of adhesion, is the unstrained one."], "work_of_adhesion_J_per_m2": 2.79, "work_to_part_J_per_m2": 3.95, "work_to_part_before_sides_relax_J_per_m2": 4.29, "work_to_part_by_PET_MAD_J_per_m2": 3.57, "given_back_as_sides_relax_J_per_m2": {"film": 0.2, "ceramic": 0.14}, "contact_angle_degrees": 0, "metal_surface_energy_J_per_m2": 1.39, "ceramic_surface_energy_mean_of_both_faces_J_per_m2": 3.58, "first_layer_above_highest_ceramic_atom_angstrom": 2.1, "first_layer_to_nearest_ceramic_atom": {"Au–W": {"least_angstrom": 2.69, "mean_angstrom": 2.74, "film_atoms": 14, "film_atoms_near_the_least": 14, "near_means_within_angstrom": 0.35}, "Au–B": {"least_angstrom": 3.17, "mean_angstrom": 3.7, "film_atoms": 14, "film_atoms_near_the_least": 6, "near_means_within_angstrom": 0.35}}, "in_the_top_angstrom_of_a_cell_of_the_bare_face": "4 W and 1 B", "area_angstrom2": 123.2, "film_principal_strains": [0.094, -0.0427], "angle_as_laid_between_film_shortest_in_plane_bond_and_face_shortest_repeat_degrees": 0.0, "k_mesh": [5, 1, 1], "crystals": ["W₂B is indexed in I4/mcm, with a = 5.551 Å, c = 4.748 Å, as DFT relaxed it. It started from the Crystallography Open Database's entry 1511333, which PET-MAD relaxed first."], "structure_relaxed_by_PET_MAD": {"cell_angstrom": [[5.551, 0.0, 0.0], [0.0, 22.203, 0.0], [0.0, 0.0, 27.27]], "elements": ["W", "W", "W", "W", "W", "W", "W", "W", "W", "W", "W", "W", "W", "W", "W", "W", "B", "B", "B", "B", "B", "B", "B", "B", "W", "W", "W", "W", "W", "W", "W", "W", "W", "W", "W", "W", "W", "W", "W", "W", "B", "B", "B", "B", "B", "B", "B", "B", "W", "W", "W", "W", "W", "W", "W", "W", "W", "W", "W", "W", "W", "W", "W", "W", "B", "B", "B", "B", "B", "B", "B", "B", "W", "W", "W", "W", "W", "W", "W", "W", "W", "W", "W", "W", "W", "W", "W", "W", "B", "B", "B", "B", "B", "B", "B", "B", "Au", "Au", "Au", "Au", "Au", "Au", "Au", "Au", "Au", "Au", "Au", "Au", "Au", "Au", "Au", "Au", "Au", "Au", "Au", "Au", "Au", "Au", "Au", "Au", "Au", "Au", "Au", "Au", "Au", "Au", "Au", "Au", "Au", "Au", "Au", "Au", "Au", "Au", "Au", "Au", "Au", "Au", "Au", "Au", "Au", "Au", "Au", "Au", "Au", "Au", "Au", "Au", "Au", "Au", "Au", "Au"], "positions_angstrom": [[4.569, 20.406, 13.235], [4.594, 3.796, 13.357], [4.485, 9.337, 13.404], [4.543, 14.924, 13.348], [1.074, 18.494, 13.444], [0.982, 1.847, 13.292], [0.94, 7.298, 13.322], [1.014, 12.873, 13.372], [1.81, 21.185, 13.357], [1.788, 4.567, 13.239], [1.764, 10.053, 13.35], [1.706, 15.643, 13.404], [3.708, 17.683, 13.32], [3.751, 0.924, 13.295], [3.843, 6.483, 13.443], [3.785, 12.111, 13.374], [2.764, 19.452, 12.1], [2.811, 2.76, 12.258], [2.764, 8.282, 12.192], [2.77, 13.889, 12.188], [0.033, 22.218, 12.251], [-0.011, 5.529, 12.104], [-0.006, 11.091, 12.192], [-0.014, 16.697, 12.192], [1.819, 17.61, 11.016], [1.828, 0.95, 10.983], [1.84, 6.48, 10.981], [1.833, 12.043, 11.005], [3.731, 21.292, 10.951], [3.713, 4.579, 10.984], [3.709, 10.152, 11.009], [3.702, 15.723, 10.994], [4.613, 18.499, 10.982], [4.599, 1.826, 10.986], [4.592, 7.369, 11.017], [4.606, 12.937, 11.006], [0.936, 20.403, 10.981], [0.954, 3.688, 10.949], [0.924, 9.258, 10.992], [0.932, 14.829, 11.005], [0.005, 0.01, 9.754], [-0.002, 5.548, 9.822], [-0.004, 11.101, 9.816], [-0.004, 16.65, 9.804], [2.773, 19.429, 9.826], [2.779, 2.765, 9.754], [2.771, 8.327, 9.805], [2.771, 13.876, 9.817], [4.608, 20.371, 8.586], [4.608, 3.718, 8.586], [4.608, 9.269, 8.586], [4.608, 14.82, 8.586], [0.943, 18.485, 8.586], [0.943, 1.833, 8.586], [0.943, 7.384, 8.586], [0.943, 12.934, 8.586], [1.833, 21.261, 8.586], [1.833, 4.608, 8.586], [1.833, 10.159, 8.586], [1.833, 15.71, 8.586], [3.718, 17.595, 8.586], [3.718, 0.943, 8.586], [3.718, 6.494, 8.586], [3.718, 12.044, 8.586], [2.775, 19.428, 7.439], [2.775, 2.775, 7.439], [2.775, 8.326, 7.439], [2.775, 13.877, 7.439], [0.0, 0.0, 7.448], [0.0, 5.551, 7.448], [0.0, 11.102, 7.448], [0.0, 16.653, 7.448], [1.818, 17.614, 6.24], [1.818, 0.961, 6.24], [1.818, 6.512, 6.24], [1.818, 12.063, 6.24], [3.733, 21.242, 6.24], [3.733, 4.589, 6.24], [3.733, 10.14, 6.24], [3.733, 15.691, 6.24], [4.59, 18.471, 6.24], [4.59, 1.819, 6.24], [4.59, 7.369, 6.24], [4.59, 12.92, 6.24], [0.961, 20.385, 6.24], [0.961, 3.732, 6.24], [0.961, 9.283, 6.24], [0.961, 14.834, 6.24], [0.0, 22.203, 5.51], [0.0, 5.55, 5.51], [0.0, 11.101, 5.51], [0.0, 16.652, 5.51], [2.776, 19.428, 5.5], [2.776, 2.775, 5.5], [2.776, 8.326, 5.5], [2.776, 13.877, 5.5], [4.954, 24.164, 15.509], [5.797, 20.391, 15.644], [5.393, 16.874, 15.374], [5.589, 13.984, 15.734], [5.59, 11.041, 15.375], [5.368, 8.02, 15.724], [5.78, 27.445, 15.365], [7.73, 23.023, 15.513], [8.553, 19.734, 15.359], [8.142, 16.958, 15.725], [8.361, 13.934, 15.375], [8.371, 10.985, 15.734], [8.171, 8.097, 15.38], [8.577, 26.807, 15.644], [6.839, 25.183, 17.501], [6.826, 21.962, 17.81], [6.975, 18.792, 17.691], [6.859, 15.604, 17.752], [6.928, 12.471, 17.712], [6.873, 9.377, 17.691], [7.0, 6.226, 17.665], [4.047, 25.226, 17.805], [4.068, 22.008, 17.499], [4.22, 18.762, 17.666], [4.095, 15.606, 17.689], [4.151, 12.508, 17.714], [4.087, 9.378, 17.753], [4.203, 6.191, 17.694], [5.506, 23.594, 19.72], [5.506, 20.422, 19.72], [5.506, 17.25, 19.72], [5.506, 14.078, 19.72], [5.506, 10.906, 19.72], [5.506, 7.734, 19.72], [5.506, 26.766, 19.72], [8.281, 23.594, 19.72], [8.281, 20.422, 19.72], [8.281, 17.25, 19.72], [8.281, 14.078, 19.72], [8.281, 10.906, 19.72], [8.281, 7.734, 19.72], [8.281, 26.766, 19.72], [6.894, 25.18, 21.77], [6.894, 22.008, 21.77], [6.894, 18.836, 21.77], [6.894, 15.664, 21.77], [6.894, 12.492, 21.77], [6.894, 9.32, 21.77], [6.894, 6.148, 21.77], [4.118, 25.18, 21.77], [4.118, 22.008, 21.77], [4.118, 18.836, 21.77], [4.118, 15.664, 21.77], [4.118, 12.492, 21.77], [4.118, 9.32, 21.77], [4.118, 6.148, 21.77]]}, "structure_relaxed_by_DFT": {"cell_angstrom": [[5.551, 0.0, 0.0], [0.0, 22.203, 0.0], [0.0, 0.0, 27.27]], "elements": ["W", "W", "W", "W", "W", "W", "W", "W", "W", "W", "W", "W", "W", "W", "W", "W", "B", "B", "B", "B", "B", "B", "B", "B", "W", "W", "W", "W", "W", "W", "W", "W", "W", "W", "W", "W", "W", "W", "W", "W", "B", "B", "B", "B", "B", "B", "B", "B", "W", "W", "W", "W", "W", "W", "W", "W", "W", "W", "W", "W", "W", "W", "W", "W", "B", "B", "B", "B", "B", "B", "B", "B", "W", "W", "W", "W", "W", "W", "W", "W", "W", "W", "W", "W", "W", "W", "W", "W", "B", "B", "B", "B", "B", "B", "B", "B", "Au", "Au", "Au", "Au", "Au", "Au", "Au", "Au", "Au", "Au", "Au", "Au", "Au", "Au", "Au", "Au", "Au", "Au", "Au", "Au", "Au", "Au", "Au", "Au", "Au", "Au", "Au", "Au", "Au", "Au", "Au", "Au", "Au", "Au", "Au", "Au", "Au", "Au", "Au", "Au", "Au", "Au", "Au", "Au", "Au", "Au", "Au", "Au", "Au", "Au", "Au", "Au", "Au", "Au", "Au", "Au"], "positions_angstrom": [[4.578, 20.351, 13.217], [4.656, 3.774, 13.36], [4.559, 9.336, 13.368], [4.559, 14.893, 13.318], [0.992, 18.493, 13.416], [0.941, 1.838, 13.27], [0.95, 7.267, 13.305], [0.985, 12.895, 13.339], [1.886, 21.205, 13.358], [1.805, 4.627, 13.217], [1.786, 10.086, 13.318], [1.785, 15.642, 13.367], [3.722, 17.714, 13.305], [3.716, 0.944, 13.27], [3.765, 6.492, 13.416], [3.759, 12.086, 13.339], [2.744, 19.454, 12.098], [2.803, 2.773, 12.227], [2.773, 8.283, 12.233], [2.772, 13.882, 12.171], [0.028, 22.207, 12.234], [-0.032, 5.525, 12.102], [-0.004, 11.098, 12.174], [-0.002, 16.697, 12.237], [1.808, 17.602, 11.002], [1.816, 0.937, 10.961], [1.835, 6.487, 10.954], [1.83, 12.042, 10.977], [3.742, 21.292, 10.934], [3.715, 4.576, 10.974], [3.714, 10.143, 10.983], [3.722, 15.727, 10.973], [4.611, 18.491, 10.953], [4.593, 1.839, 10.96], [4.584, 7.377, 11.002], [4.606, 12.937, 10.977], [0.939, 20.405, 10.975], [0.967, 3.688, 10.935], [0.946, 9.252, 10.973], [0.938, 14.837, 10.983], [0.003, 0.014, 9.759], [-0.01, 5.549, 9.822], [-0.005, 11.098, 9.812], [0.003, 16.655, 9.777], [2.766, 19.43, 9.825], [2.778, 2.762, 9.76], [2.779, 8.324, 9.78], [2.771, 13.881, 9.815], [4.608, 20.371, 8.586], [4.608, 3.718, 8.586], [4.608, 9.269, 8.586], [4.608, 14.82, 8.586], [0.943, 18.485, 8.586], [0.943, 1.833, 8.586], [0.943, 7.384, 8.586], [0.943, 12.934, 8.586], [1.833, 21.261, 8.586], [1.833, 4.608, 8.586], [1.833, 10.159, 8.586], [1.833, 15.71, 8.586], [3.718, 17.595, 8.586], [3.718, 0.943, 8.586], [3.718, 6.494, 8.586], [3.718, 12.044, 8.586], [2.775, 19.428, 7.439], [2.775, 2.775, 7.439], [2.775, 8.326, 7.439], [2.775, 13.877, 7.439], [0.0, 0.0, 7.448], [0.0, 5.551, 7.448], [0.0, 11.102, 7.448], [0.0, 16.653, 7.448], [1.818, 17.614, 6.24], [1.818, 0.961, 6.24], [1.818, 6.512, 6.24], [1.818, 12.063, 6.24], [3.733, 21.242, 6.24], [3.733, 4.589, 6.24], [3.733, 10.14, 6.24], [3.733, 15.691, 6.24], [4.59, 18.471, 6.24], [4.59, 1.819, 6.24], [4.59, 7.369, 6.24], [4.59, 12.92, 6.24], [0.961, 20.385, 6.24], [0.961, 3.732, 6.24], [0.961, 9.283, 6.24], [0.961, 14.834, 6.24], [0.0, 22.203, 5.51], [0.0, 5.55, 5.51], [0.0, 11.101, 5.51], [0.0, 16.652, 5.51], [2.776, 19.428, 5.5], [2.776, 2.775, 5.5], [2.776, 8.326, 5.5], [2.776, 13.877, 5.5], [4.961, 23.956, 15.52], [5.843, 20.456, 15.598], [5.338, 16.893, 15.392], [5.636, 14.023, 15.704], [5.624, 11.054, 15.36], [5.308, 7.972, 15.669], [5.803, 27.387, 15.383], [7.735, 23.23, 15.519], [8.579, 19.797, 15.385], [8.083, 17.009, 15.668], [8.4, 13.926, 15.361], [8.41, 10.96, 15.704], [8.114, 8.09, 15.394], [8.618, 26.726, 15.6], [6.814, 25.252, 17.432], [6.82, 21.987, 17.731], [7.029, 18.826, 17.631], [6.839, 15.628, 17.696], [6.952, 12.467, 17.636], [6.836, 9.373, 17.606], [7.066, 6.231, 17.579], [4.045, 25.198, 17.732], [4.038, 21.932, 17.43], [4.29, 18.752, 17.58], [4.061, 15.609, 17.605], [4.177, 12.516, 17.635], [4.064, 9.355, 17.696], [4.253, 6.156, 17.63], [5.51, 23.592, 19.603], [5.51, 20.42, 19.603], [5.51, 17.248, 19.603], [5.51, 14.076, 19.603], [5.51, 10.905, 19.603], [5.51, 7.733, 19.603], [5.51, 26.764, 19.603], [8.286, 23.592, 19.603], [8.286, 20.42, 19.603], [8.286, 17.248, 19.603], [8.286, 14.076, 19.603], [8.286, 10.905, 19.603], [8.286, 7.733, 19.603], [8.286, 26.764, 19.603], [6.898, 25.178, 21.653], [6.898, 22.006, 21.653], [6.898, 18.834, 21.653], [6.898, 15.662, 21.653], [6.898, 12.491, 21.653], [6.898, 9.319, 21.653], [6.898, 6.147, 21.653], [4.123, 25.178, 21.653], [4.123, 22.006, 21.653], [4.123, 18.834, 21.653], [4.123, 15.662, 21.653], [4.123, 12.491, 21.653], [4.123, 9.319, 21.653], [4.123, 6.147, 21.653]]}, "work_of_adhesion_is_capped": "The calculated work to part is larger than the metal's own work of cohesion, so the work of adhesion is the latter. The work to part is the interface's, and a margin of under about 0.1 J/m² doesn't settle which would break first.", "run_times": ["search of a film's placings with PET-MAD (152 atoms): 143 s on 16 vCPUs (AMD EPYC).", "r²SCAN+rVV10 relaxation of a slab, 5 runs (56 to 152 atoms): 70 to 698 s each on 16 vCPUs (AMD EPYC, Intel Xeon)."]}